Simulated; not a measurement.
{"film": "amorphous In–Ga–Zn oxide (In:Ga:Zn = 1:2:1)", "defect": "one added H", "method": "Plane-wave PAW DFT in VASP 6.6.1, with the potentials In_d, Ga_d_GW, Zn, O and H, at 450 eV, in a periodic amorphous cell of about 72 metal atoms, made self-consistent at the one k-point (¼, ¼, ¼). Each run begins with a rough one in PBEsol, which in a charged cell gives a BRMIX warning, as it starts from neutral atoms. Every run is a single point at a structure that r²SCAN relaxed in our DFT code, in a cell that a learned potential had quenched. A defect's structure is a minimum from a search about one site. It needn't be the lowest there, nor its charge the stable one. The cell has one defect for about 100 O, and a uniform background cancels any charge. Its O are matched to the perfect film's by the least movement, which also names any vacant site, and a distance from the defect is from the nearest of that site and its H. r²SCAN and LAK are meta-GGAs, and HSE06 is a screened hybrid. A quadrupole coupling, as NMR sees it, is C_Q = eQV_zz/h, where V_zz is the largest principal value in size of the electric field gradient at the nucleus, with the atoms at rest and no spin. η is that tensor's asymmetry, from 0 to 1, and near 1 the sign of C_Q means little. Q is 2.85783 for ²H, −25.58 for ¹⁷O, 772 for ¹¹⁵In, 107 for ⁷¹Ga and 122 for ⁶⁷Zn, in mb (Pyykkö, Mol. Phys. 116, 1328, 2018), the last good to 8%. The cores are frozen, so their polarisation is left out. The atoms described are any H, any hydroxyl's O, the nearest metal to any H on metal and, where electrons are trapped, the nearby metal or pair of metals whose spheres gain most s electrons in r²SCAN. Beside an H, those must also match the metals that hold the electrons in our DFT code. If that leaves no O or no metal, the most changed one is added, which is that within 4 Å whose 1s level the defect moves most, up or down. In, Ga and Zn count as bonded to O within 2.65, 2.35 and 2.5 Å, and to H within 2.45, 2.2 and 2.25, and H to O within 1.3.", "film's_making": "The film is modelled by 8 cubic, periodic and stoichiometric cells of 171 atoms, with no surface and no hydrogen of their own. A learned potential cooled each from a melt, at 10 K/ps from 1,900 to 700 K, at no pressure. r²SCAN relaxed the cells to zero pressure, though a cube keeps a shear stress of about 1 GPa, and aged them: it put a vacancy (neutral, and +2) or a proton at each O, or a hydride beside each metal atom, relaxed, undid that and relaxed again, and kept any form that was over 0.04 eV lower with no O–O or metal–metal bond. A wider search can still find lower ones. A sputtered or ALD film isn't made so, and its structure may differ.", "known_errors": "Against PySCF's r²SCAN with all electrons in 11 small molecules, the gradients at In, Ga and Zn were on average 10 to 12% too small with the usual potentials, and 2 to 4% with semicore ones, which free the next s and p shells. With either they were about 4% too small at O, and 3% too large at H. In four cells of amorphous InGaZnO₄, semicore potentials raised In's by 10%, Ga's by 9% and Zn's by 4%. No value here is corrected for that. In five defects' cells with the usual potentials, a cutoff of 600 eV or four k-points moved an element's in r²SCAN by under 1% on average. No larger cell was tried, and no second code has repeated a film.", "lab_check": "Against seven measured couplings of Zn, Ga and O in crystalline oxides and hydroxides, r²SCAN's median miss was 20%, which misses our bar of 15%, LAK's 20% and HSE06's 18%. r²SCAN's were 20 to 26% too small at three Ga, 43% at the one Zn, and up to 17% too large at three O. With semicore potentials, which we tried afterwards, its median miss was 18%. We found none at In or H, or in a film.", "series": "Quadrupole couplings: added H atoms in amorphous In–Ga–Zn oxide (In:Ga:Zn = 1:2:1)", "cell": {"name": "cell 1, site 118", "atoms_with_no_defect": "In18 Ga36 Zn18 O99", "side_Å": 12.86, "film's_density_g/cm³": 5.66}, "charge": "−1", "hydrogen_is": "a hydroxyl", "atoms_within_4_Å_of_the_defect_or_described_below,_by_their_numbers_in_this_cell,_xyz_in_Å": "H 171: 0.00 0.00 0.00; O 96: -0.25 -0.93 0.04; O 156: 0.23 1.93 -1.51; O 140: 1.76 -0.68 -1.62; Ga 32: -2.05 -1.43 0.31; Ga 38: 1.28 -2.15 -0.53; Ga 47: 0.73 0.58 -2.79; Ga 18: -1.42 2.45 -0.85; O 137: -1.46 2.43 0.96; O 146: -0.27 -0.11 2.98; Zn 67: -0.05 -1.97 2.50; O 141: 1.59 2.03 1.95; O 119: 1.47 -2.59 1.34; O 118: -3.13 -0.14 1.03; Zn 70: -2.01 0.66 2.59; O 106: -0.75 -0.37 -3.28; O 162: -2.76 1.28 -1.53; O 88: -2.54 -2.05 -1.34; Ga 27: 1.34 0.75 3.21; O 86: -1.73 -2.64 1.65; Zn 55: 0.23 3.33 1.60; O 74: 0.37 -3.62 -1.23; In 7: -2.82 -0.50 -2.79", "about_this_form": ["Its H is bonded as at charge +1, and metals nearby trap the two further electrons. Except in Ga-rich films with no In, such forms nearly always lie over their site's form at +1 in HSE06, even with the Fermi level at the conduction edge."], "nuclei": [{"nucleus": "²H of atom 171", "is": "a hydroxyl's H", "neighbours_(and_how_many_O_each_metal_has)": "nearest O at 0.966 and 2.46 Å; its O has Ga at 1.88 Å (4 O), Ga at 2.04 Å (5 O)", "C_Q_MHz": {"r²SCAN": 0.295, "LAK": 0.296, "HSE06": 0.297}, "η": {"r²SCAN": 0.08, "LAK": 0.08, "HSE06": 0.08}}, {"nucleus": "¹⁷O of atom 96", "is": "a hydroxyl's O", "neighbours_(and_how_many_O_each_metal_has)": "Ga at 1.88 Å (4 O), Ga at 2.04 Å (5 O); H at 0.966 Å", "from_the_defect_Å": 0.97, "in_the_perfect_film": "Ga at 1.85 Å (4 O), Ga at 1.88 Å (4 O), Ga at 2.03 Å (5 O)", "moved_from_there_Å": 0.29, "in_the_perfect_film_in_r²SCAN": {"C_Q_MHz": 5.09, "η": 0.24}, "C_Q_MHz": {"r²SCAN": 7.67, "LAK": 7.53, "HSE06": 7.77}, "η": {"r²SCAN": 0.86, "LAK": 0.94, "HSE06": 0.84}}, {"nucleus": "⁷¹Ga of atom 47", "is": "a metal with a share of the trapped electrons", "neighbours": "O at 1.83, 1.92 and 2.01 Å; nearest metal Ga at 2.55 Å", "from_the_defect_Å": 2.94, "in_the_perfect_film": "O at 1.80, 1.85, 1.87 and 1.88 Å; nearest metal Ga at 2.86 Å", "moved_from_there_Å": 1.26, "s_electrons_gained_in_r²SCAN": 0.12, "in_the_perfect_film_in_r²SCAN": {"C_Q_MHz": 18.6, "η": 0.47}, "C_Q_MHz": {"r²SCAN": -26.0, "LAK": -27.5, "HSE06": -27.6}, "η": {"r²SCAN": 0.56, "LAK": 0.55, "HSE06": 0.55}}], "other_atoms_within_4_Å": {"columns": "the atom (and its neighbours), its distance from the defect in Å, C_Q in MHz in the perfect film in r²SCAN, the same here in r²SCAN, LAK and HSE06, and η here in r²SCAN", "rows": ["O 156 (InGa2) 2.46 6.15 4.52 4.11 4.80 0.36", "O 140 (Ga3) 2.49 5.29 5.25 4.80 5.48 0.35", "Ga 32 (4 O) 2.52 10.8 16.9 17.1 17.6 0.48", "Ga 38 (5 O) 2.56 8.8 -12.6 -12.7 -13.2 0.79", "Ga 18 (4 O) 2.96 20.6 18.3 18.5 18.9 0.73", "O 137 (Ga2Zn2) 2.99 2.84 3.11 3.01 3.20 0.52", "O 146 (GaZn2) 2.99 5.72 5.59 5.16 5.75 0.40", "Zn 67 (4 O) 3.18 -15.0 -13.7 -13.7 -14.1 0.25", "O 141 (InGaZn) 3.23 4.96 4.65 4.28 4.85 0.41", "O 119 (InGaZn2) 3.26 -1.76 -1.57 -1.42 -1.73 0.71", "O 118 (InGa2Zn) 3.30 2.85 3.04 2.90 3.11 0.85", "Zn 70 (5 O) 3.34 14.7 16.7 17.2 17.4 0.76", "O 106 (In2Ga) 3.38 5.56 5.07 4.61 5.34 0.77", "O 162 (In3Ga) 3.40 -2.66 -2.61 -2.48 -2.70 0.83", "O 88 (InGa2Zn) 3.53 -2.25 -2.57 -2.50 -2.63 0.21", "Ga 27 (4 O) 3.56 16.7 14.3 14.2 14.9 0.56", "O 86 (Ga2Zn) 3.56 5.17 5.09 4.76 5.30 0.37", "Zn 55 (4 O) 3.71 17.0 16.4 16.6 16.7 0.68", "O 74 (InGaZn) 3.84 4.52 4.68 4.36 4.90 0.35", "In 7 (6 O) 4.00 64 104 103 107 0.35"]}, "run_times": ["r²SCAN ground state, with core levels and field gradients, in VASP, 2 runs (171 to 172 atoms): 694 to 773 s each on 16 vCPUs (AMD EPYC, Intel Xeon).", "LAK ground state, with core levels and field gradients, in VASP (172 atoms): 1,259 s on 16 vCPUs (AMD EPYC).", "HSE06 ground state, with core levels and field gradients, in VASP (172 atoms): 2,961 s on 16 vCPUs (Intel Xeon)."]}